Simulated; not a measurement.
{"formula": "Ru2Ge", "space_group": "Pnma", "property": "relaxed structure and formation energy", "method": {"name": "r²SCAN", "program": "dft", "known_error": "On alloys and other crystals with few anions or none in our tests, it missed measured formation enthalpies by 0.05 eV per atom and volumes by 1.5% on average. Its competing phases and elements may have used any of our builds. Put on one zero, their energies agreed within 0.13 meV per atom in nine of ten, but about one magnetic run in fifty ended in another state."}, "notes": ["A learned potential took the relaxation's first steps, and DFT finished it. No distortion of lower symmetry was looked for, except any that an order of spins or orbitals brings, so the crystal may be unstable against one.", "The hull is built from a list of measured and predicted phases of these elements, in the same method. Most of those were relaxed by a learned potential and then loosely by DFT, which in a few left the potential's cell as it was.", "In our tests the cohesive energies of 22 transition metals missed by 0.4 eV per atom on average, and a compound carries its elements' errors in proportion.", "The states at the Fermi level are averaged over about 0.1 eV.", "A label such as Ru1 counts that element's sites, in the structure's order.", "The formation energy is relative to hcp Ru and diamond Ge.", "Our list of phases has no other structure of this formula, so none was compared."], "structure": {"cell": {"a": 5.351, "b": 4.102, "c": 7.515}, "sites": [["Ru", "4c", 0.0133, 0.25, 0.2159], ["Ru", "4c", 0.1658, 0.25, 0.5645], ["Ge", "4c", 0.198, 0.25, 0.9021]], "relaxed_in": "r²SCAN", "before_relaxation": {"source": "a calculated one from the Alexandria database", "space_group": "Pnma", "cell": {"a": 5.402, "b": 4.134, "c": 7.599}, "sites": [["Ru", "4c", 0.0153, 0.25, 0.2162], ["Ru", "4c", 0.1663, 0.25, 0.5632], ["Ge", "4c", 0.1978, 0.25, 0.9007]]}}, "values": {"formation_energy_eV_per_atom": -0.083, "energy_above_hull_meV_per_atom": 98, "cohesive_energy_eV_per_atom": 5.57, "band_gap_eV": 0.0, "states_at_fermi_level_per_eV_per_atom": 0.79, "unenhanced_sommerfeld_coefficient_mJ_per_K2_per_mol_of_atoms": 1.86, "density_g_per_cm3": 11.06, "volume_Å3_per_atom": 13.75, "magnetic_order": "none", "dimensions_of_bonding": 3, "is_polar": false, "nearest_neighbours_Å": {"Ru–Ge": 2.5}, "neighbours": {"Ru1": "5 Ge (2 at 2.50, 1 at 2.56 and 2 at 2.92 Å) and 8 Ru at 2.72 to 2.91 Å", "Ru2": "5 Ge (4 at 2.50 to 2.54 and 1 at 2.86 Å) and 8 Ru at 2.74 to 2.91 Å", "Ge": "10 Ru at 2.50 to 2.92 Å"}, "shortest_distances_of_other_pairs_Å": {"Ge–Ge": 3.3}, "lowest_mixture_of_other_formulas": [{"formula": "Ru2Ge3", "space_group": "Pbcn", "share_of_atoms": 0.556, "formation_energy_eV_per_atom": -0.326, "structure_is_from": "the Materials Project"}, {"formula": "Ru", "share_of_atoms": 0.444}], "energy_above_that_mixture_meV_per_atom": 98}, "notes_on_the_results": {"notes": ["The relaxed crystal is itself among the listed phases, one built by analogy with a form of Ru₂Si.", "No lower state came from starting with parallel or opposed spins."]}, "run_times": {"relaxation_and_ground_state": ["The learned potential PET-MAD, first guess at the structure, which DFT may not use (12 atoms): 12 s on 4 vCPUs (Intel Xeon).", "r²SCAN single point, 11 runs (12 atoms): from 10 s (72 k-points, spin-polarised) to 83 s (210 k-points, spin-polarised, light settings) on 4 vCPUs, summing to 5.6 min.", "r²SCAN relaxation (12 atoms, 240 k-points, 7 steps): 18 s on 4 vCPUs (AMD EPYC 9R45).", "r²SCAN single point with band energies (12 atoms, 280 k-points, bands at 250 k-points): 31 s on 4 vCPUs (AMD EPYC 9R45).", "Together these used 27 vCPU-minutes."]}}